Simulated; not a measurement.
{"formula": "Ir2ZrSi", "space_group": "Cmcm", "property": "relaxed structure and formation energy", "method": {"name": "r²SCAN", "program": "dft", "known_error": "On alloys and other crystals with few anions or none in our tests, it missed measured formation enthalpies by 0.05 eV per atom and volumes by 1.5% on average. Its competing phases and elements may have used any of our builds. Put on one zero, their energies agreed within 0.13 meV per atom in nine of ten, but about one magnetic run in fifty ended in another state."}, "notes": ["A learned potential took the relaxation's first steps, and DFT finished it. No distortion of lower symmetry was looked for, except any that an order of spins or orbitals brings, so the crystal may be unstable against one.", "The values with spin–orbit coupling rest on a further run, with no atom moved. All the others leave it out.", "The hull is built from a list of measured and predicted phases of these elements, in the same method. Most of those were relaxed by a learned potential and then loosely by DFT, which in a few left the potential's cell as it was.", "In our tests the cohesive energies of 22 transition metals missed by 0.4 eV per atom on average, and a compound carries its elements' errors in proportion.", "The states at the Fermi level are averaged over about 0.1 eV.", "The formation energy is relative to fcc Ir, ω-Zr (lower in r²SCAN than its usual form) and diamond Si.", "Our list of phases has no other structure of this formula, so none was compared."], "values": {"formation_energy_eV_per_atom": -1.008, "energy_above_hull_meV_per_atom": 35, "cohesive_energy_eV_per_atom": 7.16, "band_gap_eV": 0.0, "states_at_fermi_level_per_eV_per_atom": 0.56, "unenhanced_sommerfeld_coefficient_mJ_per_K2_per_mol_of_atoms": 1.31, "density_g_per_cm3": 13.48, "volume_Å3_per_atom": 15.51, "magnetic_order": "none", "formation_energy_with_spin_orbit_eV_per_atom": -0.998, "band_gap_with_spin_orbit_eV": 0.0, "states_at_fermi_level_with_spin_orbit_per_eV_per_atom": 0.57, "dimensions_of_bonding": 3, "is_polar": false, "nearest_neighbours_Å": {"Ir–Si": 2.43, "Zr–Si": 2.73}, "neighbours": {"Ir": "3 Si (1 at 2.43 and 2 at 2.47 Å), 4 Ir (1 at 2.76, 1 at 2.81 and 2 at 2.90 Å) and 5 Zr (2 at 2.88, 2 at 3.02 and 1 at 3.23 Å) [distorted cuboctahedron]", "Zr": "3 Si (1 at 2.73 and 2 at 2.80 Å), 10 Ir (4 at 2.88, 4 at 3.02 and 2 at 3.23 Å) and 4 Zr (2 at 3.63 and 2 at 3.73 Å)", "Si": "6 Ir (2 at 2.43 and 4 at 2.47 Å) and 3 Zr (1 at 2.73 and 2 at 2.80 Å)"}, "shortest_distances_of_other_pairs_Å": {"Si–Si": 3.73}, "lowest_mixture_of_other_formulas": [{"formula": "Zr3Ir7Si4", "space_group": "C2/m", "share_of_atoms": 0.583, "formation_energy_eV_per_atom": -1.044, "structure_is_by_analogy": true}, {"formula": "ZrIrSi", "space_group": "Pnma", "share_of_atoms": 0.25, "formation_energy_eV_per_atom": -1.2, "structure_is_from": "the Materials Project"}, {"formula": "ZrIr3", "space_group": "Pm-3m", "share_of_atoms": 0.167, "formation_energy_eV_per_atom": -0.802, "structure_is_from": "the Materials Project"}], "energy_above_that_mixture_meV_per_atom": 35}, "structure": {"cell": {"a": 3.73, "b": 9.639, "c": 6.902}, "sites": [["Ir", "8f", 0, 0.1395, 0.0468], ["Zr", "4c", 0, 0.4414, 0.25], ["Si", "4c", 0, 0.7243, 0.25]], "relaxed_in": "r²SCAN", "before_relaxation": {"source": "a calculated one from the Open Quantum Materials Database", "space_group": "Cmcm", "cell": {"a": 3.76, "b": 9.686, "c": 6.956}, "sites": [["Ir", "8f", 0, 0.139, 0.047], ["Zr", "4c", 0, 0.442, 0.25], ["Si", "4c", 0, 0.7248, 0.25]]}}, "notes_on_the_results": {"notes": ["The relaxed crystal is itself among the listed phases, one from OQMD.", "No lower state came from starting with parallel or opposed spins."]}, "run_times": {"relaxation_and_ground_state": ["The learned potential PET-MAD, first guess at the structure, which DFT may not use (8 atoms): 13 s on 4 vCPUs (AMD EPYC).", "r²SCAN single point, 9 runs (8 atoms): from 8 s (300 k-points, light settings) to 20 s (300 k-points, spin-polarised, light settings) on 4 vCPUs (AMD EPYC), summing to 2.4 min.", "r²SCAN single point, 2 runs (16 atoms, 150 k-points, spin-polarised, light settings): 12 to 13 s each on 16 vCPUs (AMD EPYC).", "r²SCAN relaxation (8 atoms, 324 k-points, 7 steps): 13 s on 16 vCPUs (AMD EPYC).", "r²SCAN single point with band energies (8 atoms, 384 k-points, bands at 295 k-points): 8 s on 16 vCPUs (AMD EPYC).", "r²SCAN single point with density of states (8 atoms, 144 k-points, 1,152-point k-mesh for the density of states): 14 s on 4 vCPUs (AMD EPYC).", "r²SCAN+SOC single point with density of states (8 atoms, 144 k-points, 1,152-point k-mesh for the density of states): 25 s on 16 vCPUs (AMD EPYC).", "Together these used 30 vCPU-minutes."]}}